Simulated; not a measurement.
{"formula": "CeRuIn5", "space_group": "P4/mmm", "property": "electric field gradients and quadrupole couplings", "method": {"name": "r²SCAN", "program": "dft", "known_error": "In our tests on 74 crystals, none a known magnet or with a U, 83 quadrupole couplings lay typically 10% from the measured ones, but small ones can be far off, and in four salts with nearly degenerate d orbitals Fe's Mössbauer splittings were mostly 1.6 to 3 times too large."}, "notes": ["The gradients are for atoms at rest. Vzz is the tensor's principal value of largest size. A coupling is the size of eQVzz/h, for the isotope's tabulated quadrupole moment Q (Stone, IAEA, INDC(NDS)-0833, 2021). A site's number counts its element's sites in the structure's order.", "Spin–orbit coupling is left out, which can move the gradients at and beside Ce and In. In our tests it moved some heavy elements' by next to nothing, and Bi's in Bi₂Se₃ by over half.", "The gradients are those of the magnetic state, whose order, uneven filling of the orbitals or slight distortion can give a site a gradient or an asymmetry that the structure's symmetry forbids. Where it makes a site's atoms differ, the largest is given. An NQR line leaves out the hyperfine field of that order, which would split it.", "The remaining notes are on the crystal's structure and ground state.", "r²SCAN leaves the 4f electron of trivalent Ce at the Fermi level, which can make an insulator a metal. A partly filled 4f shell has several states in r²SCAN, and a calculation can end in one that is up to 0.1 eV per atom above the lowest.", "r²SCAN can give a metal moments that are too large, or that the real one lacks, and can choose the wrong order."], "caution": "Some of these results are doubtful; see the notes after them.", "values": {"sites": {"Ce": {"Vzz_1e21_V_per_m2": null}, "Ru": {"Vzz_1e21_V_per_m2": null}, "In1": {"Vzz_1e21_V_per_m2": 9.63, "asymmetry": 0.0, "Vzz_axis": "along c", "isotope": "115In", "quadrupole_coupling_size_MHz": 180, "highest_NQR_line_MHz": 30.0}, "In2": {"Vzz_1e21_V_per_m2": 21.6, "asymmetry": 0.56, "Vzz_axis": "at right angles to c", "isotope": "115In", "quadrupole_coupling_size_MHz": 404, "highest_NQR_line_MHz": 65.6}}}, "structure": {"cell": {"a": 4.674, "c": 7.585}, "sites": [["Ce", "1a", 0, 0, 0], ["Ru", "1b", 0, 0, 0.5], ["In", "1c", 0.5, 0.5, 0], ["In", "4i", 0, 0.5, 0.3068]], "relaxed_in": "r²SCAN", "starting_structure": "a calculated one, made by putting other elements into a structure from the Materials Project or the Crystallography Open Database and relaxing it with the learned potential PET-OMat"}, "ground_state": {"method": "r²SCAN", "program": "dft", "energy_above_hull_meV_per_atom": 2, "magnetic_order": "antiferromagnetic"}, "notes_on_the_results": {"notes": ["In 10²¹ V/m², Vzz comes out as −2.41 (asymmetry 0.00) at Ce. That isn't given as a value, since the f shell may be partly filled, and this calculation can't be relied on for which of its orbitals are filled.", "In 10²¹ V/m², Vzz comes out as +0.03 (asymmetry 0.00) at Ru. That isn't given as a value, since it changes much with the k-points.", "By Löwdin's projections, In1's p orbital along the axis of Vzz holds 0.61 electrons, and the two across it 0.70 each on average; In2's p orbital along the axis of Vzz holds 0.49 electrons, and the two across it 0.72 each on average. These counts move charge from anions to cations, so they compare only between sites with like neighbours, and to about 0.03 electron. In our tests such counts followed large changes of a gradient, but not always those of about 10%."]}, "run_times": {"this_property": ["r²SCAN single point with electric field gradients, 2 runs (14 atoms, spin-polarised): 22 s (256 k-points) and 1.9 min (588 k-points) on 16 vCPUs.", "r²SCAN single point (14 atoms, 256 k-points, spin-polarised): 51 s on 16 vCPUs (Intel Xeon).", "Together these used 49 vCPU-minutes."]}}